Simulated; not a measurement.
{"formula": "MnNpBr6", "space_group": "R-3", "property": "electric field gradients and quadrupole couplings", "method": {"name": "r²SCAN+U (U = 1.7 eV on Mn and 1 eV on Np)", "program": "dft", "known_error": "In our tests on 74 crystals, none a known magnet or with a U, 83 quadrupole couplings lay typically 10% from the measured ones, but small ones can be far off, and in four salts with nearly degenerate d orbitals Fe's Mössbauer splittings were mostly 1.6 to 3 times too large."}, "notes": ["The gradients are for atoms at rest. Vzz is the tensor's principal value of largest size. A coupling is the size of eQVzz/h, for the isotope's tabulated quadrupole moment Q (Stone, IAEA, INDC(NDS)-0833, 2021).", "Spin–orbit coupling is left out, which can move the gradients at and beside Np. In our tests it moved some heavy elements' by next to nothing, and Bi's in Bi₂Se₃ by over half.", "The gradients are those of the magnetic state, whose order, uneven filling of the orbitals or slight distortion can give a site a gradient or an asymmetry that the structure's symmetry forbids. Where it makes a site's atoms differ, the largest is given. An NQR line leaves out the hyperfine field of that order, which would split it.", "The remaining notes are on the crystal's structure and ground state.", "The ground state's moments on neptunium are the spins alone, without the orbital moments that spin–orbit coupling brings. The real moments on neptunium, and their order, may be quite different, or they may vanish.", "In our tests on five chlorides and bromides, the gap in r²SCAN with a U was up to 1.5 eV too narrow.", "r²SCAN+U can choose the wrong magnetic order, or give one to a crystal that really has none."], "caution": "The crystal's structure or ground state is in some doubt; see the notes after the results.", "structure": {"cell": {"a": 6.82, "c": 18.824}, "sites": [["Mn", "3a", 0, 0, 0], ["Np", "3b", 0, 0, 0.5], ["Br", "18f", 0.0049, 0.3437, 0.7483]], "relaxed_in": "r²SCAN+U (U = 1.7 eV on Mn and 1 eV on Np)", "starting_structure": "a calculated one from the Alexandria database"}, "values": {"sites": {"Mn": {"Vzz_1e21_V_per_m2": -0.151, "asymmetry": 0.0, "isotope": "55Mn", "quadrupole_coupling_size_MHz": 1.2, "highest_NQR_line_MHz": 0.36}, "Np": {"Vzz_1e21_V_per_m2": null}, "Br": {"Vzz_1e21_V_per_m2": 19.0, "asymmetry": 0.41, "Vzz_axis": "at 24° to its shortest bond (to Mn)", "isotope": "79Br", "quadrupole_coupling_size_MHz": 142, "highest_NQR_line_MHz": 72.9}}}, "ground_state": {"method": "r²SCAN+U", "program": "dft", "energy_above_hull_meV_per_atom": 14, "magnetic_order": "ferromagnetic"}, "notes_on_the_results": {"notes": ["In 10²¹ V/m², Vzz comes out as −2.66 (asymmetry 0.00) at Np. That isn't given as a value, since the f shell may be partly filled, and this calculation can't be relied on for which of its orbitals are filled.", "By Löwdin's projections, Br's p orbital along the axis of Vzz holds 1.69 electrons, and the two across it 1.85 each on average. These counts move charge from anions to cations, so they compare only between sites with like neighbours, and to about 0.03 electron. In our tests an imbalance of under 0.2 electron followed the gradient poorly.", "The remaining notes are on the crystal's structure and ground state.", "The electrons with a U may settle in several states, and this is the lowest that a search found in this cell."]}, "run_times": {"this_property": ["r²SCAN+U single point with electric field gradients (8 atoms, 256 k-points, spin-polarised): 12 s on 16 vCPUs (AMD EPYC).", "r²SCAN+U single point (8 atoms, 256 k-points, spin-polarised): 26 s on 16 vCPUs (Intel Xeon).", "Together these used 10 vCPU-minutes."]}}